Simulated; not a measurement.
{"formula": "Sb2Te2S", "space_group": "R-3m", "property": "point defect", "of": {"defect": "Sb vacancy"}, "method": {"name": "r²SCAN+rVV10 supercell at one k-point, searched from several starting structures in PBEsol, corrected for its size, and set against HSE06's band edges", "program": "VASP 6.6.1, with our DFT code for the band edges and the permittivity, and pydefect 0.10.1 for the correction", "known_error": "This sort of defect wasn't checked systematically, but donors' levels deeper than 0.1 eV were 0.4 eV from measured ones on average, and anion vacancies' 0.6 eV; formation energies were 0.5 eV off for Schottky and Frenkel pairs, nearly all in halides, and a like calculation of neutral oxygen vacancies was 0.8 eV off."}, "notes": ["At a charge of −1 or above, the vacancy's holes can bond the anions around it in many ways. So further starting structures brought those anions together, or moved one towards the empty site. The most promising new structures, if any, were also relaxed in r²SCAN+rVV10, and count where it finds them clearly lower. A still lower one isn't ruled out.", "Only the nearest neighbours are listed, so longer bonds may be left out.", "The remaining notes are on the crystal's structure and ground state.", "Without spin–orbit coupling, a narrow gap in r²SCAN+rVV10 of a compound of Sb, Te, Hg or Tl can be too wide as well as too narrow.", "With spin–orbit coupling a gap in r²SCAN+rVV10 is usually too narrow, so it needn't be nearer the real one than the gap without."], "caution": "Some of these results are doubtful; see the notes after them.", "structure": {"cell": {"a": 4.156, "c": 30.055}, "sites": [["Sb", "6c", 0, 0, 0.3887], ["Te", "6c", 0, 0, 0.2199], ["S", "3a", 0, 0, 0]], "relaxed_in": "r²SCAN+rVV10", "starting_structure": "a calculated one from the Alexandria database"}, "values": {"host_band_gap_eV": 0.46, "stable_charges": [0, -1, -2, -3], "transition_levels": [{"charges": "0/-1", "above_valence_band_eV": 0.0, "below_conduction_band_eV": 0.46, "kind": "shallow acceptor"}, {"charges": "-1/-2", "above_valence_band_eV": 0.0, "below_conduction_band_eV": 0.45, "kind": "shallow acceptor"}, {"charges": "-2/-3", "above_valence_band_eV": 0.01, "below_conduction_band_eV": 0.45, "kind": "shallow acceptor"}], "formation_energy_with_fermi_level_at_valence_band_top_eV": {"+1": 1.0, "0": 0.79, "-1": 0.79, "-2": 0.79, "-3": 0.8}, "formation_energy_with_fermi_level_in_mid_gap_eV": 0.11, "growth_for_these_energies": {"favours_the_defect": "most", "chemical_potentials_from_elements_at_0_K_eV": {"Sb": -0.32}, "in_equilibrium_with": ["elemental Te", "solid Sb₂Te₃ from the Materials Project"]}, "opposite_growth": {"chemical_potentials_from_elements_at_0_K_eV": {"Sb": -0.02}, "in_equilibrium_with": ["solid Sb₂Te₃ from the Materials Project", "solid Sb₈Te₉"], "adds_to_formation_energy_eV": 0.3}}, "ground_state": {"method": "r²SCAN+rVV10", "program": "our DFT code", "energy_above_hull_meV_per_atom": 2, "magnetic_order": "none"}, "notes_on_the_results": {"notes": ["Charges from +1 to −3 were calculated, in a supercell of 50 atoms whose images lie 11.0 Å apart. There, at one mean-value k-point, away from Γ, VASP relaxed 25 defect structures with PBEsol, and then, with r²SCAN+rVV10, the best at each charge that the defect held. A relaxation stops, often at its first step in the second functional, once it is predicted to gain under 4 meV more in the first or 8 meV in the second, and that gain is counted. One that runs out of steps may have up to 50 meV left. The size correction (after Kumagai and Oba) uses a static permittivity of 17 to 156 by axis, from our DFT code's perturbation theory with r²SCAN. That functional gives this crystal a direct gap of only 0.30 eV, so the permittivity is a rough one, from a coarse k-mesh that avoids the points of high symmetry.", "Aligned by the mean electrostatic potential, HSE06's valence-band top lies 0.14 eV below r²SCAN+rVV10's, and its conduction-band bottom 0.07 eV above r²SCAN+rVV10's, whose gap is 0.25 eV with the supercell's settings. Spin–orbit coupling is left out, and may narrow that gap by up to a few tenths of an eV. Unless it is said below, a deep level stays put while those edges move, so its depth changes by that edge's shift.", "The level (0/−1) is shallow: no deeper state of its hole was found by a search that began in PBEsol, and a hydrogen-like model with a calculated band mass of 0.17 free-electron masses binds it by under 0.01 eV. The level (−1/−2) is shallow: no deeper state of its hole was found by a search that began in PBEsol, and a hydrogen-like model with a calculated band mass of 0.17 free-electron masses binds it by under 0.01 eV. The level (−2/−3) is shallow: no deeper state of its hole was found by a search that began in PBEsol, and a hydrogen-like model with a calculated band mass of 0.17 free-electron masses binds it by under 0.01 eV. No positive state was found to be stable in the gap (though the crossing (+1/−3) lies only 0.05 eV inside the valence band).", "At a charge of −3, its 3 nearest S (at first 2.92 Å away) move about 0.1 Å outwards, and its 3 nearest Te (at first 2.97 Å away) move about 0.1 Å inwards.", "At a charge of +1 it or the atoms near it can rearrange, but the best such structure that was found misses being stable by 0.22 eV where it comes nearest: one Te atom nearby moves 2.6 Å, into the empty site, and then has 2 Te at 2.89 Å and 3 S at 2.96 to 3.46 Å.", "These energies put the crystal 2 meV per atom above its competing phases of other formulas, which is within the functional's error, so it is taken as level with them, which narrows the chemical potentials' range or fixes them.", "With the Fermi level less than 0.19 eV below the conduction-band bottom its energy is below zero, so it would form until it had pushed the Fermi level back."]}, "run_times": {"this_property": ["Our DFT code, r²SCAN single point, 2 runs (5 atoms): 6 s (100 k-points) and 8 s (338 k-points) on 4 vCPUs (AMD EPYC).", "Our DFT code, r²SCAN single point with band energies, 4 runs (5 atoms): from 4 s (121 k-points, bands at 4 k-points) to 7 s (169 k-points, bands at 88 k-points) on 4 vCPUs (AMD EPYC), summing to 23 s.", "Our DFT code, HSE06 single point with band energies (5 atoms, 100 k-points, bands at 4 k-points): 38 s on 16 vCPUs (AMD EPYC).", "Our DFT code, r²SCAN DFPT permittivity and Born charges with their ground state (5 atoms, 64 k-points): 3.6 min on 4 vCPUs (AMD EPYC).", "Our DFT code, r²SCAN DFPT Γ-point phonons with their ground state (5 atoms, 64 k-points): 7.0 min on 4 vCPUs (AMD EPYC).", "pydefect, finite-size charge corrections, 27 runs: 2 to 4 s each on 4 vCPUs, summing to 76 s.", "Its runs, timed or not, include those on the perfect crystal, and any on an element, but not those behind its hull of competing phases."]}}